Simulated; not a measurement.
{"film": "amorphous In–Ga–Zn oxide (In:Ga:Zn = 2:2:1)", "defect": "one added H", "series": "Added H atoms in amorphous In–Ga–Zn oxide (In:Ga:Zn = 2:2:1), from site to site", "method": "Plane-wave PAW DFT in our DFT code, at the one k-point (¼, ¼, ¼) and at the film's own fixed lattice. r²SCAN found the structures, with the middle of a smooth cutoff at 330 eV in the searches and then at 540 eV. HSE06, DD-PBE0 and HISS are single points at those structures, at 510 eV. DD-PBE0 has 1/ε∞ = 0.278 of exact exchange, by the film's calculated ε∞, and HISS is a double range-separated hybrid. An even number of electrons was relaxed without spin, and then tested for a lower magnetic state in r²SCAN, but in the hybrids only at saddles with a narrow gap. \"HSE06, relaxed\" is no single point, but has each structure converged again in HSE06. At each charge DFT relaxed starting structures about the site, and for a full shell that stayed there a learned potential proposed more. The lowest form at the site was taken, which needn't be the lowest in the cell. Where hops were searched, it then settled, step by step, into any lower minimum that it reaches with its electrons kept, either over less than 0.2 eV or, if that minimum is no hop away, by a way no higher than its lowest hop. Values are for the settled form unless they say otherwise. H was searched throughout one sphere, of radius 3.5 Å about an O, so its forms lie at different places. At +1 it's a hydroxyl. At −1 it was searched as H⁻ on metal, and separately as a hydroxyl beside two electrons that metals trap within 4.2 Å of the H, and a level takes the lower of those in each method unless it says otherwise. That second search mostly began by drawing two metals together as the O between them made way. It had no learned potential, hops or settling, so how fast its form arises is unknown, and charge 0 wasn't started from it. A hop moves an O or H by over 1.5 Å to another site, or changes what an H is bonded to. It keeps any trapped electrons at every minimum and saddle on its way, and in r²SCAN has a barrier back of at least 0.15 eV. Its barrier is r²SCAN's highest saddle over the start, with no zero-point energy or correction for images. Where it has several, those within 0.1 eV of that one were tested too, and some lower ones, as where its prefactor is large. Its rate adds the waiting time over any of them that lengthens the wait by a quarter or more in some method. An untested one may still be the slowest. A rate is along that one way, and counts no time in any minimum but the start. A hop's end may fall further. A single hop may be undone, so these aren't the activation energies of diffusion. Climbing-image nudged elastic bands (NEBs) ran towards the likeliest neighbouring minima. A saddle was sought at each hump, and any that converged was relaxed down both sides, until saddles, or NEBs with no hump, joined the two ends, or a few rounds had run. The lowest hops found are given, with each sort of end in turn. Rates are from harmonic transition-state theory with quantum modes and no thermal expansion, times Skodje and Truhlar's tunnelling factor for a parabolic barrier. A prefactor is one saddle's rate divided by exp(−barrier/kT), so it includes the zero-point energy, which the barrier leaves out. Every method's rate has r²SCAN's prefactor, in which any other mode within 15 cm⁻¹ of zero counts as 15. The modes are the whole cell's, at the lower cutoff. Structures and charges are r²SCAN's. In, Ga and Zn count as bonded to O within 2.65, 2.35 and 2.5 Å, and to H within 2.45, 2.2 and 2.25. A bond to O is broken or made if it passes that by 0.15 Å on both sides. Coordinates are in Å from the O, the vacant site, the H or the middle of two H.", "film's_making": "The film is modelled by 8 cubic, periodic and stoichiometric cells of 168 atoms, with no surface and no hydrogen of their own. A learned potential cooled each from a melt, at 10 K/ps from 1,900 to 700 K, at no pressure. r²SCAN relaxed the cells to zero pressure, though a cube keeps a shear stress of about 1 GPa, and aged them: it put a vacancy (neutral, and +2) or a proton at each O, or a hydride beside each metal atom, relaxed, undid that and relaxed again, and kept any form that was over 0.04 eV lower with no O–O or metal–metal bond. A wider search can still find lower ones. A sputtered or ALD film isn't made so, and its structure may differ.", "known_errors": "At 34 sites r²SCAN's search was repeated with twice the effort and another seed. Of their 50 lowest barriers, 37 stayed within 0.05 eV. The rest moved by a median of 24%, and three several-fold, mostly as the defect began in another form. At the full cutoff and with opposite finite differences, 12 hops' r²SCAN prefactors moved by 0.08 of a decade (root mean square; 20%), but the harmonic approximation itself wasn't tested. Converged again in cells eight times as large, in r²SCAN at the lower cutoff, 61 barriers moved by 0.10 eV (root mean square; 12% of their mean), and most where the defect rearranges the film widely. Nine more had saddles whose filled level lay over r²SCAN's conduction edge or within 0.3 eV of it, and at least four of those ionised. Even with their electrons kept at the defect, the nine fell by 25% on average (17% in HSE06 at those structures), and two by over 75%. At the same structures, 31 r²SCAN barriers differed in VASP by 0.05 eV (root mean square; 6%). Against the RPA at the same structures, 36 barriers of defects with H were on average 12% lower in r²SCAN, and 7 to 8% in HSE06 and DD-PBE0, while HISS's scattered by 12%. For 24 of bare vacancies, the root mean square difference was 5% in HSE06 and DD-PBE0, 10% in r²SCAN and 14% in HISS. ", "lab_check": "We found no measurement of single hops in a film, or of H⁻'s, so only H⁺'s long-range diffusion was tested. For H⁺ in crystalline In₂O₃, HSE06's diffusivity at 450 °C was 6 times the measured one, within our bar of 30 times, but its activation energy was 44% (0.21 eV) too high, which misses our bar of 25%. In amorphous InGaZnO₄, HSE06's diffusivity (a geometric mean of eight cells) was off from four measured ones by a factor of 12 (from the logarithms' root mean square), within the bar of 30, being about 12 times too low at 100 °C and 19 times too high at 400. Its activation energy was 54% (0.44 eV) over the slope through those four, which misses the bar of 25%, and the other methods' were 46 to 68% over. The search was widened after the first comparison, in which HSE06 had a factor of 14 and 61%. The four are from one study, by way of a later paper's figure, of films rich in H whose ratio we took to be 1:1:1, and don't lie on one line: deuterium's slope up to 200 °C is 0.89 eV, and H's from 300 °C is 1.29. In crystalline ZnO, where we set no bar as measured slopes disagree, HSE06's diffusivity at 300 °C was about 85 times two measured ones, which traps may lower. Models of films' anneals and transistors' drift that were built on like calculations have missed their tests against measurements.", "cell": {"atoms": "In28 Ga28 Zn14 O98", "side_Å": 12.98, "film's_density_g/cm³": 5.88}, "site": "cell 8, site 164, an O that was chosen at random, apart from its cell's others", "charges": [{"charge": "+1", "start": {"hydrogen_is": "a hydroxyl", "hydrogen": [{"nearest_O_Å": 1.02, "next_O_Å": 1.54, "between_those_O_Å": 2.53, "nearest_O's_metals": "In at 2.16 Å (5 O), In at 2.24 Å (6 O), In at 2.30 Å (6 O)", "Bader_charge_e": 0.62}]}, "search": "28 relaxations at neighbouring places, 99 NEBs and 125 saddles", "hops": [{"hop": "the proton moves to another O", "saddles_on_the_way": 5, "at_the_highest": "a rearrangement on the way", "H_moves_Å": [3.53], "film's_change": {"furthest_move": "O by 0.94 Å", "move_over_0.5_Å": "3 O and 1 Zn", "bonds_broken": "2 In–O and 2 Zn–O", "bonds_made": "3 Zn–O"}, "saddle": {"its_unstable_mode_moves_most": "O", "hydrogen": [{"nearest_O_Å": 1.02, "next_O_Å": 1.46, "between_those_O_Å": 2.45, "nearest_O's_metals": "Ga at 1.85 Å (4 O), In at 2.18 Å (5 O)", "Bader_charge_e": 0.61}], "moving_O's_metals": "Ga at 1.85 Å (4 O), Zn at 2.03 Å (4 O), Zn at 2.47 Å (6 O)", "atoms_within_3.5_Å_of_the_moving_O_xyz": "O 0.00 0.00 0.00; H 1.38 0.18 0.42; Ga -1.53 -0.70 -0.77; Zn 1.08 -0.02 -1.71; O 2.34 0.02 0.72; Zn 0.06 2.45 -0.32; O -0.83 -0.26 -2.53; In 1.35 -1.67 1.67; O -2.96 0.19 0.04; O 1.12 1.88 -2.18; O -1.57 2.40 -1.48; O -2.04 -2.47 -0.47; O -0.96 2.79 1.50; O 1.01 -0.24 3.14; O 0.98 -3.17 0.21; O 1.96 2.81 0.24; O -0.68 -2.27 2.52; O 2.19 -1.49 -2.28", "imaginary_wavenumber_cm⁻¹": 91}, "end": {"hydrogen_is": "a hydroxyl", "hydrogen": [{"nearest_O_Å": 0.982, "next_O_Å": 1.66, "between_those_O_Å": 2.63, "nearest_O's_metals": "Ga at 1.88 Å (4 O), Zn at 2.19 Å (6 O)", "Bader_charge_e": 0.6}]}, "end_over_the_start_eV": {"r²SCAN": 0.34, "HSE06": 0.31, "DD-PBE0": 0.31, "HISS": 0.29, "HSE06, relaxed": 0.3}, "barrier_eV": {"r²SCAN": 0.82, "HSE06": 0.77, "DD-PBE0": 0.77, "HISS": 0.76, "HSE06, relaxed": 0.76}, "barrier's_range_across_methods": {"eV": 0.06, "percent_of_their_mean": 7}, "zero-point_change_eV": 0.01, "other_saddles_that_slow_it": [{"over_r²SCAN's_highest_eV": {"r²SCAN": -0.03, "HSE06": 0.02, "DD-PBE0": 0.01, "HISS": -0.01}, "imaginary_wavenumber_cm⁻¹": 255, "zero-point_change_eV": 0.0, "prefactor_THz": {"100 °C": 4.5, "250 °C": 5.6, "400 °C": 6.5}}], "rates": {"100 °C": {"prefactor_THz": 2.8, "log10_of_the_rate_per_second": {"r²SCAN": 1.3, "HSE06": 1.8, "DD-PBE0": 1.8, "HISS": 2.0, "HSE06, relaxed": 1.9}, "range_in_decades": 0.6, "H's_rate_over_D's": 1.0}, "250 °C": {"prefactor_THz": 3.0, "log10_of_the_rate_per_second": {"r²SCAN": 4.5, "HSE06": 4.8, "DD-PBE0": 4.9, "HISS": 5.0, "HSE06, relaxed": 4.9}, "range_in_decades": 0.5, "H's_rate_over_D's": 1.0}, "400 °C": {"prefactor_THz": 3.1, "log10_of_the_rate_per_second": {"r²SCAN": 6.3, "HSE06": 6.5, "DD-PBE0": 6.6, "HISS": 6.6, "HSE06, relaxed": 6.6}, "range_in_decades": 0.4, "H's_rate_over_D's": 1.0}}, "notes": ["Its rates, and H's over D's (in r²SCAN), count the other saddle given too, while the barrier and the prefactor beside them are those of r²SCAN's highest alone. A height over it is from single points at both saddles, as the search left them, with spin tested only at a narrow gap. Relaxed HSE06 takes HSE06's."]}, {"hop": "the proton moves to another O", "saddles_on_the_way": 2, "at_the_highest": "H turns on its O", "H_moves_Å": [2.77], "film's_change": {"furthest_move": "O by 0.57 Å", "move_over_0.5_Å": "1 O", "bonds_broken": "1 In–O"}, "saddle": {"its_unstable_mode_moves_most": "H", "hydrogen": [{"nearest_O_Å": 0.971, "next_O_Å": 2.36, "between_those_O_Å": 3.12, "nearest_O's_metals": "In at 2.26 Å (6 O), In at 2.34 Å (6 O), In at 2.42 Å (6 O)", "Bader_charge_e": 0.54}], "atoms_within_3.5_Å_of_the_moving_H_xyz": "H 0.00 0.00 0.00; O -0.62 -0.71 0.24; In 2.23 -0.59 -0.04; O 1.53 0.36 -1.75; In -2.22 0.63 -0.64; O -0.75 2.00 -1.50; O 1.54 -0.76 2.13; In -0.53 -2.43 -1.35; In -0.47 -1.74 2.42; O 1.47 -2.62 -0.59; O -2.27 1.95 1.03; O -2.31 -1.18 -1.83; O 0.87 2.29 2.25; Ga 1.07 0.75 3.16; O 3.15 1.08 0.92", "imaginary_wavenumber_cm⁻¹": 143}, "end": {"hydrogen_is": "a hydroxyl", "hydrogen": [{"nearest_O_Å": 0.972, "next_O_Å": 2.37, "between_those_O_Å": 3.29, "nearest_O's_metals": "In at 2.24 Å (6 O), In at 2.30 Å (6 O), In at 2.49 Å (6 O)", "Bader_charge_e": 0.56}]}, "end_over_the_start_eV": {"r²SCAN": 0.53, "HSE06": 0.55, "DD-PBE0": 0.55, "HISS": 0.56, "HSE06, relaxed": 0.54}, "barrier_eV": {"r²SCAN": 0.83, "HSE06": 0.89, "DD-PBE0": 0.9, "HISS": 0.97, "HSE06, relaxed": 0.89}, "barrier's_range_across_methods": {"eV": 0.15, "percent_of_their_mean": 16}, "zero-point_change_eV": -0.04, "other_saddles_that_slow_it": [{"over_r²SCAN's_highest_eV": {"r²SCAN": -0.09, "HSE06": -0.14, "DD-PBE0": -0.14, "HISS": -0.14}, "imaginary_wavenumber_cm⁻¹": 981, "zero-point_change_eV": -0.11, "prefactor_THz": {"100 °C": 86.0, "250 °C": 39.0, "400 °C": 26.0}}], "rates": {"100 °C": {"prefactor_THz": 50.0, "log10_of_the_rate_per_second": {"r²SCAN": 2.5, "HSE06": 1.7, "DD-PBE0": 1.5, "HISS": 0.5, "HSE06, relaxed": 1.6}, "range_in_decades": 2.0, "H's_rate_over_D's": 1.0}, "250 °C": {"prefactor_THz": 52.0, "log10_of_the_rate_per_second": {"r²SCAN": 5.7, "HSE06": 5.1, "DD-PBE0": 5.0, "HISS": 4.3, "HSE06, relaxed": 5.1}, "range_in_decades": 1.4, "H's_rate_over_D's": 1.1}, "400 °C": {"prefactor_THz": 56.0, "log10_of_the_rate_per_second": {"r²SCAN": 7.4, "HSE06": 7.0, "DD-PBE0": 6.9, "HISS": 6.4, "HSE06, relaxed": 7.0}, "range_in_decades": 1.0, "H's_rate_over_D's": 1.2}}, "notes": ["Its rates, and H's over D's (in r²SCAN), count the other saddle given too, while the barrier and the prefactor beside them are those of r²SCAN's highest alone. A height over it is from single points at both saddles, as the search left them, with spin tested only at a narrow gap. Relaxed HSE06 takes HSE06's."]}, {"hop": "the proton moves to another O", "saddles_on_the_way": 1, "at_the_highest": "H turns on its O", "H_moves_Å": [3.04], "film's_change": {"furthest_move": "O by 0.69 Å", "move_over_0.5_Å": "3 O", "bonds_broken": "1 In–O and 1 Zn–O", "bonds_made": "2 In–O and 1 Zn–O"}, "saddle": {"its_unstable_mode_moves_most": "H", "hydrogen": [{"nearest_O_Å": 0.966, "next_O_Å": 2.17, "between_those_O_Å": 3.03, "nearest_O's_metals": "In at 2.12 Å (6 O), In at 2.14 Å (6 O)", "Bader_charge_e": 0.54}], "atoms_within_3.5_Å_of_the_moving_H_xyz": "H 0.00 0.00 0.00; O 0.13 0.80 0.52; O -1.41 -1.30 -1.02; In -0.59 0.14 -2.14; In 0.27 -0.25 2.36; In 0.08 2.77 -0.32; O -0.16 -2.39 1.51; O 2.87 0.49 -0.39; O 0.42 1.91 -2.28; In -2.15 -2.07 0.81; O -1.95 -0.44 2.36; O 1.12 -1.12 -2.74; O 2.07 -1.28 2.02; O -2.20 2.42 0.48; Ga 1.63 -2.80 0.91", "imaginary_wavenumber_cm⁻¹": 596}, "end": {"hydrogen_is": "a hydroxyl", "hydrogen": [{"nearest_O_Å": 1.069, "next_O_Å": 1.43, "between_those_O_Å": 2.49, "nearest_O's_metals": "Ga at 1.92 Å (4 O), In at 2.19 Å (6 O), In at 2.20 Å (5 O)", "Bader_charge_e": 0.64}]}, "end_over_the_start_eV": {"r²SCAN": -0.03, "HSE06": -0.01, "DD-PBE0": 0.0, "HISS": 0.0, "HSE06, relaxed": -0.01}, "barrier_eV": {"r²SCAN": 0.95, "HSE06": 0.93, "DD-PBE0": 0.93, "HISS": 0.91, "HSE06, relaxed": 0.92}, "barrier's_range_across_methods": {"eV": 0.04, "percent_of_their_mean": 4}, "zero-point_change_eV": -0.01, "rates": {"100 °C": {"prefactor_THz": 14.0, "log10_of_the_rate_per_second": {"r²SCAN": 0.3, "HSE06": 0.5, "DD-PBE0": 0.6, "HISS": 0.9, "HSE06, relaxed": 0.7}, "range_in_decades": 0.5, "H's_rate_over_D's": 1.3}, "250 °C": {"prefactor_THz": 15.0, "log10_of_the_rate_per_second": {"r²SCAN": 4.0, "HSE06": 4.2, "DD-PBE0": 4.2, "HISS": 4.4, "HSE06, relaxed": 4.3}, "range_in_decades": 0.4, "H's_rate_over_D's": 1.2}, "400 °C": {"prefactor_THz": 17.0, "log10_of_the_rate_per_second": {"r²SCAN": 6.1, "HSE06": 6.2, "DD-PBE0": 6.3, "HISS": 6.4, "HSE06, relaxed": 6.3}, "range_in_decades": 0.3, "H's_rate_over_D's": 1.2}}}], "notes": ["It also shifts to and from a neighbouring place, over less than 0.2 eV and with too low a barrier back to count as a hop."]}, {"charge": "−1", "start": {"hydrogen_is": "H on metal", "hydrogen": [{"nearest_O_Å": 2.451, "its_metals": "In at 1.75 Å (4 O)", "Bader_charge_e": -0.38}]}, "search": "22 relaxations at neighbouring places, 14 NEBs and 16 saddles", "ionising": "It can give electrons to the conduction band, as it becomes a hydroxyl. In r²SCAN the lowest such way found has its top 0.84 eV over the start. That is only an upper bound, and has no rate, since the band lies well over its true edge at this k-point.", "hops": [{"hop": "H moves among the metals", "saddles_on_the_way": 1, "H_moves_Å": [2.09], "film's_change": {"furthest_move": "O by 1.89 Å", "move_over_0.5_Å": "3 O and 1 Ga", "bonds_broken": "1 In–O, 1 Ga–O and 1 Zn–O", "bonds_made": "3 In–O and 2 Zn–O"}, "saddle": {"its_unstable_mode_moves_most": "O", "hydrogen": [{"nearest_O_Å": 2.378, "its_metals": "Ga at 1.64 Å (4 O), Zn at 1.93 Å (4 O)", "Bader_charge_e": -0.45}], "moving_O's_metals": "Ga at 1.82 Å (4 O), Ga at 1.87 Å (4 O)", "atoms_within_3.5_Å_of_the_moving_O_xyz": "O 0.00 0.00 0.00; Ga -0.27 0.11 1.80; Ga 0.09 -1.51 -1.10; Ga -1.83 0.75 -1.54; O -0.64 -0.42 -2.46; In 2.60 -0.21 0.51; O 1.46 -0.36 2.30; O 2.09 -1.16 -1.41; O -1.17 1.68 2.05; O -1.60 -2.40 -0.60; O -1.21 -1.39 2.30; O -3.04 0.11 -0.27; O -1.61 2.54 -1.09; H 0.68 -3.04 -1.08; In -2.76 -1.61 0.93; O 2.93 1.48 -0.62", "imaginary_wavenumber_cm⁻¹": 102}, "end": {"hydrogen_is": "H on metal", "hydrogen": [{"nearest_O_Å": 2.325, "its_metals": "Ga at 1.56 Å (3 O), Zn at 2.00 Å (4 O), Ga at 2.11 Å (4 O)", "Bader_charge_e": -0.43}]}, "end_over_the_start_eV": {"r²SCAN": 0.33, "HSE06": 0.37, "DD-PBE0": 0.38, "HISS": 0.44, "HSE06, relaxed": 0.37}, "barrier_eV": {"r²SCAN": 0.73, "HSE06": 0.78, "DD-PBE0": 0.81, "HISS": 0.96, "HSE06, relaxed": 0.78}, "barrier's_range_across_methods": {"eV": 0.23, "percent_of_their_mean": 28}, "zero-point_change_eV": -0.06, "rates": {"100 °C": {"prefactor_THz": 1100.0, "log10_of_the_rate_per_second": {"r²SCAN": 5.2, "HSE06": 4.5, "DD-PBE0": 4.0, "HISS": 2.1, "HSE06, relaxed": 4.6}, "range_in_decades": 3.1, "H's_rate_over_D's": 0.9}, "250 °C": {"prefactor_THz": 920.0, "log10_of_the_rate_per_second": {"r²SCAN": 7.9, "HSE06": 7.4, "DD-PBE0": 7.1, "HISS": 5.7, "HSE06, relaxed": 7.5}, "range_in_decades": 2.2, "H's_rate_over_D's": 0.9}, "400 °C": {"prefactor_THz": 860.0, "log10_of_the_rate_per_second": {"r²SCAN": 9.5, "HSE06": 9.1, "DD-PBE0": 8.8, "HISS": 7.8, "HSE06, relaxed": 9.1}, "range_in_decades": 1.7, "H's_rate_over_D's": 1.0}}}, {"hop": "H moves among the metals, but ends on the same ones", "saddles_on_the_way": 1, "H_moves_Å": [2.81], "film's_change": {"furthest_move": "O by 1.68 Å", "move_over_0.5_Å": "5 O and 1 Ga", "bonds_broken": "1 In–O and 1 Zn–O", "bonds_made": "1 In–O and 1 Zn–O"}, "saddle": {"its_unstable_mode_moves_most": "H", "hydrogen": [{"nearest_O_Å": 2.235, "its_metals": "In at 1.78 Å (4 O), Ga at 2.08 Å (4 O)", "Bader_charge_e": -0.37}], "atoms_within_3.5_Å_of_the_moving_H_xyz": "H 0.00 0.00 0.00; In 0.84 1.33 -0.82; Ga 0.48 0.61 1.93; O -0.26 -2.20 0.31; O -0.01 2.21 1.09; O 2.23 0.43 1.28; O 0.79 -0.05 -2.55; O -0.90 -0.56 2.53; Ga -1.62 -1.96 1.48; O -3.01 -1.20 0.51; O -0.19 2.69 -2.06; Ga -0.79 -0.58 -3.28; Zn 1.31 -3.08 0.93", "imaginary_wavenumber_cm⁻¹": 122}, "end": {"hydrogen_is": "H on metal", "hydrogen": [{"nearest_O_Å": 2.58, "its_metals": "In at 1.81 Å (5 O)", "Bader_charge_e": -0.42}]}, "end_over_the_start_eV": {"r²SCAN": 0.57, "HSE06": 0.52, "DD-PBE0": 0.5, "HISS": 0.45, "HSE06, relaxed": 0.52}, "barrier_eV": {"r²SCAN": 0.81, "HSE06": 0.75, "DD-PBE0": 0.75, "HISS": 0.74, "HSE06, relaxed": 0.75}, "barrier's_range_across_methods": {"eV": 0.07, "percent_of_their_mean": 9}, "zero-point_change_eV": 0.0, "rates": {"100 °C": {"prefactor_THz": 51.0, "log10_of_the_rate_per_second": {"r²SCAN": 2.8, "HSE06": 3.5, "DD-PBE0": 3.6, "HISS": 3.7, "HSE06, relaxed": 3.6}, "range_in_decades": 0.9, "H's_rate_over_D's": 1.0}, "250 °C": {"prefactor_THz": 58.0, "log10_of_the_rate_per_second": {"r²SCAN": 6.0, "HSE06": 6.5, "DD-PBE0": 6.5, "HISS": 6.6, "HSE06, relaxed": 6.5}, "range_in_decades": 0.6, "H's_rate_over_D's": 1.0}, "400 °C": {"prefactor_THz": 61.0, "log10_of_the_rate_per_second": {"r²SCAN": 7.7, "HSE06": 8.1, "DD-PBE0": 8.2, "HISS": 8.2, "HSE06, relaxed": 8.2}, "range_in_decades": 0.5, "H's_rate_over_D's": 1.0}}}]}], "note_on_the_runs": "A run of rough relaxations has up to four, with the time of all and the steps of the longest.", "run_times": ["rough r²SCAN relaxations of a search, in our DFT code, 14 runs (169 atoms): 113 to 591 s each on 8 vCPUs (AMD EPYC).", "rough r²SCAN bands, with their saddles and descents, in our DFT code, 113 runs (169 atoms): 97 to 2,494 s each on 8 vCPUs (AMD EPYC, Intel Xeon).", "r²SCAN saddle search and single point, in our DFT code, 6 runs (169 atoms): 242 to 549 s each on 8 vCPUs (AMD EPYC, Intel Xeon).", "single points in HSE06, DD-PBE0, HISS, with the search for lower states, in our DFT code, 9 runs (169 atoms): 38 to 55 s each on one H200.", "HSE06 saddle search and single point, in our DFT code, 4 runs (169 atoms): 26 to 35 s each on one H200.", "r²SCAN relaxation and single point, in our DFT code, 5 runs (169 atoms): 195 to 297 s each on 8 vCPUs (AMD EPYC).", "HSE06 relaxation and single point, in our DFT code, 5 runs (169 atoms): 21 to 31 s each on one H200.", "the whole cell's rough r²SCAN force constants, by finite differences, in our DFT code, 6 runs (169 atoms): 193 to 225 s each on one H200.", "single points in HSE06, DD-PBE0, HISS, with the search for lower states, in our DFT code (169 atoms): 68 s on one H100.", "HSE06 saddle search and single point, in our DFT code (169 atoms): 32 s on one H100.", "the whole cell's rough r²SCAN force constants, by finite differences, in our DFT code, 4 runs (169 atoms): 189 to 243 s each on one H100.", "single points in r²SCAN, HSE06, DD-PBE0, HISS, with the search for lower states, in our DFT code, 5 runs (169 atoms): 45 to 78 s each on one H100."]}